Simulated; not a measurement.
{"formula": "YMg2Cu2", "space_group": "P2_1/m", "property": "electric field gradients and quadrupole couplings", "method": {"name": "r²SCAN", "program": "dft", "known_error": "In our tests on 74 crystals, 83 quadrupole couplings of various elements lay typically 10% from the measured ones, and within 25% four times in five, though small ones can be far off."}, "notes": ["The gradients are for atoms at rest. Vzz is the tensor's principal value of largest size. A coupling is the size of eQVzz/h, for the isotope's tabulated quadrupole moment Q (Stone, IAEA, INDC(NDS)-0833, 2021). A site's number counts its element's sites in the structure's order."], "caution": "Some of these results are doubtful; see the notes after them.", "structure": {"cell": {"a": 5.175, "b": 4.557, "c": 8.704, "beta": 106.07}, "sites": [["Y", "2e", 0.2197, 0.25, 0.2599], ["Mg", "2e", 0.2095, 0.25, 0.6364], ["Mg", "2e", 0.6438, 0.25, 0.9904], ["Cu", "2e", 0.0881, 0.25, 0.9161], ["Cu", "2e", 0.6533, 0.25, 0.5349]], "relaxed_in": "r²SCAN", "starting_structure": "a calculated one from the Alexandria database"}, "values": {"sites": {"Y": {"Vzz_1e21_V_per_m2": 10.4, "asymmetry": 0.14}, "Mg1": {"Vzz_1e21_V_per_m2": -1.94, "asymmetry": 0.11, "isotope": "25Mg", "quadrupole_coupling_size_MHz": 9.34, "highest_NQR_line_MHz": 2.8}, "Mg2": {"Vzz_1e21_V_per_m2": 1.93, "asymmetry": 0.34, "isotope": "25Mg", "quadrupole_coupling_size_MHz": 9.29, "highest_NQR_line_MHz": 2.73}, "Cu1": {"Vzz_1e21_V_per_m2": 0.85, "asymmetry": 0.95, "Vzz_axis": "at 73° to its shortest bond (to Mg)", "isotope": "63Cu", "quadrupole_coupling_size_MHz": 4.51, "highest_NQR_line_MHz": 2.57}, "Cu2": {"Vzz_1e21_V_per_m2": 3.28, "asymmetry": 0.48, "Vzz_axis": "at 71° to its shortest bond (to Mg)", "isotope": "63Cu", "quadrupole_coupling_size_MHz": 17.5, "highest_NQR_line_MHz": 9.05}}}, "ground_state": {"method": "r²SCAN", "program": "dft", "energy_above_hull_meV_per_atom": 69, "magnetic_order": "none"}, "notes_on_the_results": {"notes": ["By Löwdin's projections, Cu1's d orbitals hold 9.79 electrons, and dxy + dx²−y² − (dxz + dyz)/2 − dz² is +0.01, with z along the axis of Vzz; Cu2's d orbitals hold 9.77 electrons, and dxy + dx²−y² − (dxz + dyz)/2 − dz² is 0.00, with z along the axis of Vzz. These counts move charge from anions to cations, so they compare only between sites with like neighbours, and to about 0.03 electron. A positive imbalance makes Vzz more positive, but uneven p orbitals, which aren't counted, often outweigh it.", "At Y, Mg1 and Mg2, a coarser mesh of k-points may change the gradient by up to a quarter, or by 0.04 × 10²¹ V/m² where it is small.", "Where the asymmetry is near 1, Vzz's sign and axis say little."]}, "run_times": {"this_property": ["r²SCAN single point with electric field gradients, 2 runs (10 atoms): 35 s (960 k-points) and 80 s (2,080 k-points) on 16 vCPUs (Intel Xeon).", "r²SCAN single point (10 atoms, 480 k-points): 25 s on 16 vCPUs (Intel Xeon).", "Together these used 37 vCPU-minutes."]}}